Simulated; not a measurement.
{"formula": "La3BSe6", "space_group": "Cmc2_1", "property": "electric field gradients and quadrupole couplings", "method": {"name": "r²SCAN+rVV10", "program": "dft", "known_error": "In our tests on 74 crystals, 83 quadrupole couplings of various elements lay typically 10% from the measured ones, and within 25% four times in five, though small ones can be far off."}, "notes": ["The gradients are for atoms at rest. Vzz is the tensor's principal value of largest size. A coupling is the size of eQVzz/h, for the isotope's tabulated quadrupole moment Q (Stone, IAEA, INDC(NDS)-0833, 2021). A site's number counts its element's sites in the structure's order.", "The remaining notes are on the crystal's structure and ground state.", "The gap in r²SCAN+rVV10 is typically 20 to 30% too narrow, by our tests."], "caution": "Some of these results are doubtful; see the notes after them.", "structure": {"cell": {"a": 11.532, "b": 14.135, "c": 6.804}, "sites": [["La", "4a", 0, 0.1066, 0], ["La", "8b", 0.1825, 0.3983, 0.0835], ["B", "4a", 0, 0.3055, 0.6338], ["Se", "4a", 0, 0.2902, 0.3267], ["Se", "4a", 0, 0.4462, 0.7426], ["Se", "8b", 0.148, 0.2463, 0.7603], ["Se", "8b", 0.1601, 0.0258, 0.2945]], "relaxed_in": "r²SCAN+rVV10", "starting_structure": "a calculated one from the Alexandria database"}, "values": {"sites": {"La1": {"Vzz_1e21_V_per_m2": 6.69, "asymmetry": 0.27, "isotope": "139La", "quadrupole_coupling_size_MHz": 33.3, "highest_NQR_line_MHz": 7.09}, "La2": {"Vzz_1e21_V_per_m2": -6.85, "asymmetry": 0.95, "isotope": "139La", "quadrupole_coupling_size_MHz": 34.1, "highest_NQR_line_MHz": 6.61}, "B": {"Vzz_1e21_V_per_m2": -0.19, "asymmetry": 0.05, "Vzz_axis": "along a", "isotope": "11B", "quadrupole_coupling_size_MHz": 0.187, "highest_NQR_line_MHz": 0.093}, "Se1": {"Vzz_1e21_V_per_m2": 26.0, "asymmetry": 0.1}, "Se2": {"Vzz_1e21_V_per_m2": 19.6, "asymmetry": 0.13}, "Se3": {"Vzz_1e21_V_per_m2": 22.5, "asymmetry": 0.25}, "Se4": {"Vzz_1e21_V_per_m2": -3.44, "asymmetry": 0.54}}}, "ground_state": {"method": "r²SCAN+rVV10", "program": "dft", "energy_above_hull_meV_per_atom": 118, "magnetic_order": "none"}, "notes_on_the_results": {"notes": ["By Löwdin's projections, B's p orbital along the axis of Vzz holds 0.76 electrons, and the two across it 0.75 each on average. These counts move charge from anions to cations, so they compare only between sites with like neighbours, and to about 0.03 electron. In our tests an imbalance of under 0.2 electron followed the gradient poorly.", "Where the asymmetry is near 1, Vzz's sign and axis say little."]}, "run_times": {"this_property": ["r²SCAN+rVV10 single point with electric field gradients (20 atoms, 80 k-points): 32 s on 16 vCPUs (Intel Xeon).", "r²SCAN+rVV10 single point (20 atoms, 80 k-points): 58 s on 16 vCPUs (Intel Xeon).", "Together these used 24 vCPU-minutes."]}}